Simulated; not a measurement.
{"formula": "Mg2InSn2", "space_group": "Cmmm", "property": "optical response and colour of a metal", "method": {"name": "r²SCAN", "program": "dft", "known_error": "In our tests on 21 metals, its reflectance near 633 nm missed the measured one by 4 percentage points in the median, but by 19 to 28 in copper, TiN and AuAl₂, and in an earlier test by 38 in VN."}, "notes": ["The spectrum is that of independent particles, without local fields or spin–orbit coupling. The free electrons' damping isn't calculated, but taken as 0.1 eV. The transitions between bands are smeared by 0.1 eV, and their lifetimes, which would smooth peaks and dips, are left out.", "A reflectance is a flat surface's at normal incidence, and the colour is that of its mirror reflection in daylight. They and ε are means over polarisations. The film is free-standing and has that mean ε, and the sunlight is AM1.5G. The sphere is far smaller than the wavelength, and a value for a range is a mean over photon energy. The dip is the lowest clear local minimum from 390 to 750 nm, and its place is only rough.", "The lowest plasmon is taken as the first energy at which ε₁ rises through zero with an ε₂ under 2, or under 5 if that zero is sharp. The strongest peak of energy loss can lie far higher. Over 8 eV ε₁ often grazes zero, so the plasmon can be many eV wide, and another zero could have counted. Its energy hasn't been tested against measurement.", "The remaining notes are on the crystal's structure and ground state.", "r²SCAN puts grey tin, the reference for Sn, about 0.1 eV per atom too far below white tin, the metal (against the real difference in Mehl et al., arXiv:2010.07168). So a metal's formation energy can be about 0.1 eV too high for each Sn atom, as our fit to measured intermetallics also finds, with a wide scatter. That changes its energy above the hull only where elemental Sn is a competing phase."], "values": {"unscreened_plasma_energy_of_free_electrons_eV": 8.03, "least_unscreened_plasma_energy_over_polarisations_eV": 7.33, "polarisation_of_plasmon_and_onset": "along a", "lowest_plasmon_eV": 12.32, "interband_onset_eV": null, "reflectance_percent": {"450 nm": 76, "550 nm": 71, "633 nm": 60, "650 nm": 61}, "permittivity_at_633_nm": {"ε1": -17, "ε2": 14}, "dip_in_reflectance": {"wavelength_nm": 640, "reflectance_percent": 60}, "interband_ε2": {"0.5 eV": 42, "0.75 eV": 20, "1 eV": 21, "1.25 eV": 38, "1.5 eV": 22, "2 eV": 13, "3 eV": 7.5, "5 eV": 3.2}, "plasmonic_quality_−ε1/ε2_at_633_nm": 1.2, "colour_CIELAB": {"L*": 87, "a*": -6, "b*": -5, "C*": 8}, "sunlight_absorbed_by_an_opaque_piece_percent": 21, "daylight_through_a_10_nm_film_percent": 22, "width_of_hyperbolic_range_eV": 0.24, "absorption_of_a_small_sphere_in_water_um2_per_um3": {"400 to 700 nm": 12, "700 to 1350 nm": 3.7}, "mean_interband_ε2_from_800_to_2500_nm": 27}, "structure": {"cell": {"a": 4.453, "b": 13.355, "c": 4.315}, "sites": [["Mg", "4i", 0, 0.3382, 0], ["In", "2c", 0.5, 0, 0.5], ["Sn", "4j", 0, 0.1617, 0.5]], "relaxed_in": "r²SCAN", "starting_structure": "a calculated one from the Alexandria database"}, "ground_state": {"method": "r²SCAN", "program": "dft", "energy_above_hull_meV_per_atom": 121, "magnetic_order": "none"}, "notes_on_the_results": {"notes": ["The free electrons' plasma energy is 8.03 eV (9.0 along a, 7.7 along b and 7.3 along c). The plasmon is given for light polarised along a, where the crystal conducts best. With the transitions between bands, the lowest plasmon lies at 12.32 eV, where that polarisation's ε₁ rises through zero and ε₂, with the free electrons' part, is 0.13. By axis, the lowest plasmons are: none under 8 eV along a, none under 8 eV (a zero at 1.07 eV is too damped) along b and 1.88 eV along c.", "Up to 8 eV, the mean ε₂ of the transitions between bands has local peaks of 38 at 1.3 eV, 20 at 2.3 eV and 9.0 at 3.9 eV. For light polarised along a, the ε₂ of the transitions between bands is already over 1 at 0.3 eV, the lowest energy that is looked at, so no onset is given. A clear window, in which it stays under 1 just above the plasmon, is looked for only where the plasmon lies under 5 eV.", "At 633 nm, by axis, ε is −24 + 15i along a, −30 + 24i along b and 3.1 + 3.5i along c. Depending on the polarisation, it reflects 82% along a, 81% along b and 18% along c, a contrast of 64 points.", "Between 0.5 and 5 eV, a small sphere of it in water absorbs with its most prominent peak at 1.78 eV, where its cross-section for each volume is 26 μm² per μm³ and ε is −3.6 + 2.7i for the polarisation that absorbs most. By 5 eV that cross-section has risen further, to 93. The sphere's plasmon needs ε₁ near −3.5 and a small ε₂.", "From 1.98 eV to 2.22 eV the crystal is hyperbolic: ε₁ is negative for one polarisation and positive for another, and in both larger in size than ε₂. The loss matters least at 2.05 eV, where ε is −23 + 15i along a, −29 + 22i along b and 7.6 + 4.7i along c. Its lower end is set by the positive ε₁, and just beyond it ε is 3.6 + 3.6i along c. Its upper end is set by the positive ε₁, and just beyond it ε is 19 + 20i along c.", "The remaining notes are on the crystal's structure and ground state.", "Another structure of this formula, one from Alexandria in space group P4/mbm, lies 33 meV per atom below the crystal."]}, "run_times": {"this_property": ["r²SCAN single point with independent-particle optics (5 atoms, 480 k-points, 240-point k-mesh for the optics, 68 bands, k·p interpolation between the k-points): 52 s on 4 vCPUs (Intel Xeon)."]}}